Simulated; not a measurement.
{"material": "amorphous P₀.₈Hf₀.₂O₁.₇₅N₀.₄₄ on 3C-SiC", "family": "amorphous insulators on silicon, germanium and other cubic channels", "design": {"channel": "3C-SiC", "host": "P", "guest": "Hf", "share": 0.2, "nitrogen": 0.2}, "what": "one cell of amorphous P₀.₈Hf₀.₂O₁.₇₅N₀.₄₄", "formula": "Hf7N16O60P28", "method": "Quenched from the melt with the learned potential PET-MAD, which also gave the vibrations, and relaxed with its cell in r²SCAN (our DFT code). The gap with vibrations is from one snapshot, so its difference from the gap at rest is noisy. A gap is at Γ. It passes over one filled level for every 20 anions, and up to as many empty ones that are spread over fewer than ten atoms. The optical permittivity is from r²SCAN in VASP.", "check_against_measurements": {"summary": "This method failed its check, against internal photoemission from one group on 12 channels and photoemission from seven groups on silicon. Between channels, a change in the insulator's conduction edge over the channel's valence edge was 0.68 eV off (root mean square), where 0.5 was allowed and predicting no change gives 0.70. A change of insulator was 0.69 eV off for electrons, against 0.64, and 0.87 for holes, against 0.92. Without silica, both were about twice as far off as predicting no change. Against internal photoemission, the conduction edges of insulators other than silica lay 0.5 eV too low on silicon, on average, and 0.5 eV too high on germanium. Barriers for holes were 0.7 eV too high on average, and Al₂O₃'s and HfO₂'s on silicon 0.9 to 2.3 eV too high. Nine of the alloy channels weren't compared, SiGe among them. The channel's gap, which the barrier for electrons subtracts, is unchecked, as are the density, the permittivity and the bonds.", "properties": {}}, "caveats": ["By our own rule, a cell is partly crystallised if its cations' strongest Bragg peak is over half a perfect crystal's. Glassy ones have 0.15 to 0.4 of it, and some lie between.", "The hybrid's gaps of these glasses can miss those of real films by about 2 eV either way. Silica's is 9.9 eV against a measured 8.9 (Afanas'ev and Stesmans, 2000)."], "quench_ps": 14.1, "partly_crystallised": false, "density_g_cm3": 3.009, "optical_permittivity_zz": 2.447, "gap_ev": {"r2scan": 4.417, "hse06": 5.413, "dielectric_dependent_pbe0": 7.564, "dielectric_dependent_pbe0_with_vibrations": 7.705}, "cations": {"Hf": {"anions_around": 6.0, "median_bond_angstrom": 2.099}, "P": {"anions_around": 3.786, "median_bond_angstrom": 1.56}}, "largest_force_left_ev_angstrom": 0.292, "structure_from_learned_potential": {"lattice_angstrom": [[12.351, 0.0, 0.0], [0.0, 12.351, 0.0], [0.0, 0.0, 12.351]], "sites_fractional": [["P", 0.0022, 0.826, 0.6162], ["O", 0.2863, 0.3768, 0.9299], ["O", 0.2009, 0.2313, 0.1197], ["P", 0.949, 0.6328, 0.2686], ["P", 0.2096, 0.3317, 0.8483], ["O", 0.9603, 0.2188, 0.9066], ["O", 0.9079, 0.8585, 0.395], ["P", 0.8444, 0.1078, 0.1628], ["P", 0.4388, 0.5823, 0.7167], ["O", 0.116, 0.3268, 0.5633], ["Hf", 0.8875, 0.56, 0.9256], ["O", 0.9549, 0.7401, 0.2111], ["O", 0.5773, 0.1154, 0.8793], ["P", 0.8634, 0.2363, 0.4251], ["P", 0.3, 0.3113, 0.354], ["P", 0.6339, 0.2297, 0.8462], ["O", 0.6264, 0.2789, 0.1101], ["O", 0.0133, 0.7829, 0.7373], ["P", 0.0044, 0.7356, 0.8555], ["O", 0.9637, 0.2173, 0.3621], ["O", 0.8883, 0.7319, 0.8975], ["O", 0.992, 0.2987, 0.7226], ["N", 0.5605, 0.6039, 0.7435], ["P", 0.5244, 0.314, 0.0447], ["O", 0.8979, 0.4107, 0.8555], ["O", 0.4326, 0.2327, 0.0558], ["Hf", 0.8598, 0.0858, 0.9076], ["O", 0.9105, 0.284, 0.5446], ["O", 0.5728, 0.313, 0.9231], ["N", 0.5121, 0.0811, 0.6867], ["O", 0.5765, 0.6651, 0.0834], ["O", 0.7897, 0.0783, 0.0532], ["N", 0.6166, 0.2616, 0.7256], ["O", 0.6899, 0.7691, 0.7856], ["P", 0.0775, 0.9258, 0.9908], ["P", 0.9914, 0.0449, 0.683], ["O", 0.9703, 0.9762, 0.9488], ["O", 0.0797, 0.8048, 0.9256], ["N", 0.9636, 0.4957, 0.072], ["O", 0.0858, 0.0451, 0.2759], ["P", 0.0222, 0.2663, 0.6024], ["O", 0.4744, 0.4226, 0.0657], ["O", 0.0603, 0.5676, 0.2431], ["N", 0.4459, 0.8847, 0.6151], ["O", 0.2693, 0.8896, 0.4827], ["P", 0.98, 0.3214, 0.8465], ["O", 0.7493, 0.215, 0.8804], ["O", 0.7669, 0.9487, 0.8582], ["O", 0.8907, 0.0881, 0.7382], ["O", 0.2085, 0.2094, 0.8392], ["Hf", 0.0859, 0.197, 0.2281], ["O", 0.1767, 0.467, 0.1072], ["O", 0.2623, 0.9844, 0.6615], ["Hf", 0.0041, 0.9094, 0.2628], ["N", 0.357, 0.6654, 0.7733], ["O", 0.2163, 0.387, 0.7398], ["P", 0.5732, 0.7162, 0.9784], ["N", 0.1832, 0.9807, 0.9584], ["O", 0.407, 0.2665, 0.7234], ["N", 0.4943, 0.237, 0.5411], ["O", 0.3804, 0.2073, 0.3722], ["N", 0.8387, 0.4992, 0.5407], ["O", 0.9527, 0.1638, 0.1323], ["P", 0.7128, 0.2989, 0.2093], ["N", 0.8512, 0.5527, 0.2489], ["O", 0.7416, 0.5787, 0.8394], ["O", 0.3121, 0.3875, 0.4498], ["O", 0.7565, 0.7194, 0.4422], ["O", 0.06, 0.8927, 0.1072], ["P", 0.3947, 0.1693, 0.4936], ["P", 0.6742, 0.8743, 0.8551], ["P", 0.6439, 0.6491, 0.8252], ["P", 0.4997, 0.037, 0.8115], ["N", 0.7804, 0.5086, 0.6064], ["O", 0.1219, 0.8328, 0.3628], ["Hf", 0.2364, 0.0473, 0.8259], ["P", 0.0646, 0.4681, 0.1569], ["O", 0.9518, 0.6586, 0.3946], ["P", 0.521, 0.9865, 0.579], ["O", 0.4568, 0.7551, 0.9393], ["P", 0.188, 0.7903, 0.4557], ["O", 0.0901, 0.3675, 0.8886], ["O", 0.9161, 0.7488, 0.5674], ["O", 0.0368, 0.1404, 0.6028], ["Hf", 0.3039, 0.3453, 0.0944], ["O", 0.1888, 0.2628, 0.3446], ["O", 0.8694, 0.0025, 0.2238], ["P", 0.3484, 0.7547, 0.8613], ["O", 0.6661, 0.3587, 0.2993], ["N", 0.3995, 0.4933, 0.6445], ["O", 0.2896, 0.1957, 0.5528], ["O", 0.6424, 0.8299, 0.971], ["O", 0.5725, 0.9263, 0.8061], ["O", 0.3423, 0.3647, 0.2524], ["O", 0.0375, 0.6168, 0.8567], ["P", 0.8437, 0.4944, 0.1371], ["O", 0.6305, 0.9822, 0.5365], ["O", 0.081, 0.0277, 0.7629], ["O", 0.2423, 0.6862, 0.4535], ["P", 0.3378, 0.9438, 0.5743], ["P", 0.8689, 0.7521, 0.4416], ["Hf", 0.3121, 0.3557, 0.6116], ["N", 0.413, 0.0385, 0.5032], ["N", 0.7689, 0.1868, 0.231], ["O", 0.036, 0.3657, 0.216], ["O", 0.8011, 0.3745, 0.142], ["O", 0.7771, 0.5499, 0.0462], ["N", 0.3919, 0.0144, 0.8627], ["N", 0.9687, 0.9452, 0.608], ["O", 0.1136, 0.7952, 0.5678], ["P", 0.5095, 0.219, 0.6683]]}, "structure_after_r2scan": {"lattice_angstrom": [[12.363, 0.054, 0.478], [0.054, 11.946, 0.103], [0.478, 0.103, 12.351]], "sites_fractional": [["P", 0.0368, 0.8237, 0.623], ["O", 0.2864, 0.3885, 0.9332], ["O", 0.2059, 0.2505, 0.1261], ["P", 0.9383, 0.6502, 0.2892], ["P", 0.2202, 0.3175, 0.8653], ["O", 0.957, 0.1937, 0.9045], ["O", 0.9149, 0.8799, 0.42], ["P", 0.8488, 0.1186, 0.1717], ["P", 0.4409, 0.5898, 0.7228], ["O", 0.1327, 0.3477, 0.5728], ["Hf", 0.8792, 0.5529, 0.9409], ["O", 0.9371, 0.7614, 0.2314], ["O", 0.5493, 0.0936, 0.8617], ["P", 0.8759, 0.3096, 0.4394], ["P", 0.3045, 0.3257, 0.3552], ["P", 0.6235, 0.2052, 0.8321], ["O", 0.6424, 0.3027, 0.0865], ["O", 0.0465, 0.7822, 0.7467], ["P", 0.013, 0.7178, 0.8572], ["O", 0.96, 0.2397, 0.3814], ["O", 0.891, 0.7218, 0.8895], ["O", 0.9991, 0.3084, 0.733], ["N", 0.558, 0.5728, 0.7639], ["P", 0.5311, 0.3206, 0.0365], ["O", 0.9019, 0.3954, 0.8876], ["O", 0.4401, 0.2421, 0.0755], ["Hf", 0.8553, 0.0601, 0.9035], ["O", 0.9291, 0.343, 0.5545], ["O", 0.5683, 0.2945, 0.9106], ["N", 0.5088, 0.064, 0.6666], ["O", 0.5633, 0.6686, 0.1012], ["O", 0.8175, 0.0789, 0.0584], ["N", 0.6185, 0.2431, 0.7111], ["O", 0.6949, 0.7365, 0.7944], ["P", 0.0748, 0.9061, 0.9838], ["P", 0.0207, 0.0603, 0.6746], ["O", 0.9698, 0.9475, 0.9368], ["O", 0.0762, 0.772, 0.9457], ["N", 0.9599, 0.5104, 0.0894], ["O", 0.0905, 0.0564, 0.283], ["P", 0.031, 0.2917, 0.6083], ["O", 0.4818, 0.4363, 0.0389], ["O", 0.0524, 0.5912, 0.2522], ["N", 0.4572, 0.8679, 0.58], ["O", 0.2787, 0.8787, 0.465], ["P", 0.9859, 0.3065, 0.8611], ["O", 0.7337, 0.1742, 0.8664], ["O", 0.7654, 0.9228, 0.8622], ["O", 0.9108, 0.0633, 0.737], ["O", 0.2462, 0.1944, 0.8757], ["Hf", 0.0885, 0.2142, 0.24], ["O", 0.1756, 0.4912, 0.1113], ["O", 0.2718, 0.9656, 0.6482], ["Hf", 0.0069, 0.9207, 0.2716], ["N", 0.3774, 0.7005, 0.7593], ["O", 0.2174, 0.3617, 0.7511], ["P", 0.5501, 0.7037, 0.9906], ["N", 0.178, 0.9565, 0.9246], ["O", 0.4097, 0.2578, 0.715], ["N", 0.5037, 0.2327, 0.528], ["O", 0.3879, 0.2194, 0.3646], ["N", 0.6804, 0.4955, 0.5011], ["O", 0.9545, 0.1866, 0.1527], ["P", 0.6952, 0.3021, 0.2082], ["N", 0.843, 0.566, 0.274], ["O", 0.7324, 0.5473, 0.8656], ["O", 0.3188, 0.3988, 0.452], ["O", 0.7594, 0.7471, 0.4987], ["O", 0.0646, 0.9023, 0.1063], ["P", 0.4021, 0.1719, 0.4827], ["P", 0.6714, 0.8517, 0.848], ["P", 0.6356, 0.6198, 0.8441], ["P", 0.502, 0.0023, 0.7851], ["N", 0.6055, 0.5363, 0.4791], ["O", 0.1247, 0.8312, 0.3604], ["Hf", 0.2508, 0.0382, 0.809], ["P", 0.0626, 0.489, 0.167], ["O", 0.9426, 0.6709, 0.4153], ["P", 0.5275, 0.9785, 0.5485], ["O", 0.4332, 0.7267, 0.957], ["P", 0.1991, 0.7781, 0.4372], ["O", 0.0941, 0.3393, 0.908], ["O", 0.93, 0.7674, 0.5934], ["O", 0.0201, 0.1638, 0.5859], ["Hf", 0.3086, 0.3675, 0.097], ["O", 0.1938, 0.2745, 0.3522], ["O", 0.874, 0.0119, 0.2367], ["P", 0.3477, 0.7741, 0.8625], ["O", 0.6179, 0.3519, 0.2885], ["N", 0.3903, 0.5041, 0.6542], ["O", 0.2968, 0.1959, 0.5512], ["O", 0.6084, 0.8271, 0.9598], ["O", 0.5968, 0.909, 0.7682], ["O", 0.3427, 0.388, 0.252], ["O", 0.0376, 0.5934, 0.8541], ["P", 0.8392, 0.5082, 0.1615], ["O", 0.6388, 0.9862, 0.5028], ["O", 0.1112, 0.0953, 0.7417], ["O", 0.2558, 0.6736, 0.4147], ["P", 0.3472, 0.9301, 0.5524], ["P", 0.8727, 0.774, 0.476], ["Hf", 0.3149, 0.3612, 0.6138], ["N", 0.4198, 0.0354, 0.4828], ["N", 0.7494, 0.1861, 0.2275], ["O", 0.0377, 0.3854, 0.2343], ["O", 0.7989, 0.3851, 0.176], ["O", 0.7726, 0.5618, 0.0731], ["N", 0.3974, 0.9465, 0.8352], ["N", 0.043, 0.9511, 0.6077], ["O", 0.1311, 0.7614, 0.5591], ["P", 0.5128, 0.2084, 0.6543]]}, "run_times": ["r²SCAN and HSE06 on the channel's crystal in our DFT code (8 atoms): 9 s on 16 vCPUs (AMD EPYC).", "melt, quench and vibrations of the glass with PET-MAD, 6 runs (111 atoms): 1,717 to 2,786 s each on 4 vCPUs (AMD EPYC).", "r²SCAN relaxation of the glass in our DFT code, 4 runs (111 atoms): 376 to 580 s each on 16 vCPUs (AMD EPYC).", "levels of the glass in our DFT code, once with HSE06 and twice with dielectric-dependent PBE0, 4 runs (111 atoms): 298 to 375 s each on 16 vCPUs (AMD EPYC, Intel Xeon).", "r²SCAN relaxation of the glass in our DFT code, with no result, 2 runs: 558 to 807 s each on 16 vCPUs (AMD EPYC).", "melt and quench of the insulator on the channel with PET-MAD, 10 runs (244 atoms): 829 to 1,654 s each on 16 vCPUs (AMD EPYC, Intel Xeon).", "r²SCAN relaxation of the stack in our DFT code, 10 runs (244 atoms): 167 to 463 s each on 16 vCPUs (AMD EPYC, Intel Xeon)."]}